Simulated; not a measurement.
{"formula": "AsPO5", "space_group": "P2_12_12_1", "property": "surface energy and band edges", "of": {"face": "(0 0 1)", "termination": "2 O, with As at 0.50 Å beneath it as cut"}, "method": {"name": "r²SCAN on a slab, with HSE06 for the band edges that are marked so", "program": "dft", "known_error": "In our tests on ten faces, ionisation energies were on average 0.4 eV off in HSE06 and 0.8 in r²SCAN, and up to 1.1 and 1.7 too low (MgO), and seven faces' affinities 0.3 and 0.4 eV off on average, and up to 0.9 and 1.2; the surface energy is untested."}, "notes": ["The band edges are the crystal's own, and leave out the face's states in the gap.", "The cut breaks 10.7 As–O (1.77 to 1.84 Å) bonds per nm², for the two new faces together.", "The slab is bare and stoichiometric. A learned potential (PET-OMat) chose its cut and starting positions, from which r²SCAN relaxed it, with its middle held. A reconstruction may have been missed.", "The remaining notes are on the crystal's structure and ground state.", "The gap in r²SCAN is typically 20 to 30% too narrow, by our tests."], "caution": "Some of these results are doubtful; see the notes after them.", "structure": {"cell": {"a": 4.549, "b": 8.181, "c": 8.471}, "sites": [["As", "4a", 0.1229, 0.1501, 0.4017], ["P", "4a", 0.1121, 0.534, 0.7828], ["O", "4a", 0.0436, 0.5037, 0.9597], ["O", "4a", 0.0886, 0.82, 0.0394], ["O", "4a", 0.1571, 0.5964, 0.2465], ["O", "4a", 0.1636, 0.0206, 0.8216], ["O", "4a", 0.2136, 0.7117, 0.7521]], "relaxed_in": "r²SCAN", "starting_structure": "a measured one from the Crystallography Open Database", "slab": {"atoms": 84, "thickness_A": 25.4, "surface_cell": {"a": 4.55, "b": 8.18, "gamma": 90.0}}}, "values": {"surface_energy_J_per_m2": 0.82, "ionisation_energy_eV": 10.24, "electron_affinity_eV": 6.98, "ionisation_energy_hse06_eV": 11.26, "electron_affinity_hse06_eV": 6.72, "gap_at_face_eV": 2.51, "filled_surface_states_above_valence_top_eV": 0.76, "tensile_surface_stress_averaged_over_directions_N_per_m": -0.4, "outer_atoms_move_out_from_slab_middle_A": {"O": {"least": 0.1, "greatest": 0.74}}}, "ground_state": {"method": "r²SCAN", "program": "dft", "energy_above_hull_meV_per_atom": 0, "magnetic_order": "none"}, "notes_on_the_results": {"notes": ["Relaxing moves O atoms by up to 1.4 Å, so the values are of a face that has rearranged, and may no longer end as it was cut.", "The remaining notes are on the crystal's structure and ground state.", "An estimate puts this formula's other structure higher. It rests on a stored DFT result in the DFT code's r²SCAN+rVV10, shifted by a fit to the scale of the DFT code's r²SCAN. Only the shift depends on a structure that a learned potential relaxed."]}, "run_times": {"this_property": ["The learned potential PET-OMat, first guess at the structure, which DFT may not use (28 atoms): 19 s on 4 vCPUs (AMD EPYC).", "The learned potential PET-OMat, screening and relaxations of candidate slabs, 4 runs: from 3.9 min (at most 128 atoms, 1 face) to 12 min (at most 128 atoms, 12 faces) on 16 vCPUs (AMD EPYC), summing to 27 min.", "r²SCAN relaxation in a fixed cell, 2 runs (56 atoms, 8 k-points, cell with vacuum): 5 s (8 steps) and 6 s (7 steps) on one H100 GPU.", "r²SCAN relaxation in a fixed cell, 5 runs (cell with vacuum): from 36 s (56 atoms, 8 k-points, 7 steps) to 2.4 min (84 atoms, 32 k-points, 7 steps) on 16 vCPUs, summing to 6.4 min.", "r²SCAN single point, 6 runs: from 12 s (28 atoms, 45 k-points) to 65 s (56 atoms, 15 k-points, cell with vacuum) on 4 vCPUs, summing to 3.2 min.", "r²SCAN single point, 6 runs: from 17 s (56 atoms, 10 k-points, cell with vacuum) to 2.4 min (84 atoms, 60 k-points, cell with vacuum) on 16 vCPUs, summing to 6.4 min.", "r²SCAN single point with band energies, 2 runs (84 atoms, 15 k-points, bands at 22 k-points, cell with vacuum): 68 to 80 s each on 16 vCPUs (AMD EPYC).", "r²SCAN single point with band energies, 2 runs (28 atoms, bands at 1 k-point): 13 s (16 k-points) and 17 s (45 k-points) on 4 vCPUs (AMD EPYC).", "HSE06 single point (28 atoms, 16 k-points): 20 s on 16 vCPUs (Intel Xeon 6975P-C).", "HSE06 single point, 3 runs (56 atoms, cell with vacuum): from 70 s (6 k-points) to 2.7 min (10 k-points) on 16 vCPUs (AMD EPYC), summing to 5.1 min.", "Together these used 13 vCPU-hours and 11 s of an H100.", "These runs were for 3 cuts of its faces together."]}}